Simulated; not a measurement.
{"formula": "HfZrC", "space_group": "C2/m", "property": "orbital make-up of the electronic states", "method": {"name": "r²SCAN, with Löwdin's projections of the states", "program": "our DFT code", "known_error": "In our tests on 61 crystals, our DFT code and VASP agreed within 0.05 eV on a centre and 1 point on a share nine times in ten, but another choice of orbitals often changes a share by 10 to 60% of itself, and typically moves a centre by 0.1 eV, or by 0.3 for an early metal's d and 0.7 for a metal's p."}, "notes": ["Our DFT code projects the states on free atoms' orbitals, made orthogonal by Löwdin's method, and our own script averages over energy, so counts and shares are approximate.", "A shell's centre is the mean energy of the middle 80% of its filled states, over all its element's atoms, and its marks are the means around their 10% and 90% points. Its count includes its share of the bonds, so a formally empty shell has one too.", "Energies are from the Fermi level, and states are counted down to −17 eV. A shell may have gaps between its marks, so its centre is a mean and needn't be a level. Weight in a distant band can pull a mark far out, and the centre too.", "Densities of states are of both spins, and are converged to about 5%, except beside narrow peaks and in dips. Those at the Fermi level are averaged over about 0.1 eV, so beside a steep edge they take in its tail.", "The rest of the states lies in shells that aren't named, such as most elements' outer s, or in no orbital, as between the atoms. Most metals' empty p shells aren't projected on, so their neighbours' counts and shares take in part of that weight.", "These states are calculated without spin–orbit coupling, which would split Hf 5d."], "values": {"filled_shells": {"Hf 5d": {"electrons_per_atom": 2.8, "centre_eV": -2.22, "lower_mark_eV": null, "upper_mark_eV": -0.4}, "Zr 4d": {"electrons_per_atom": 2.9, "centre_eV": -2.07, "lower_mark_eV": null, "upper_mark_eV": -0.4}, "C 2p": {"electrons_per_atom": 3.3, "centre_eV": -3.29, "lower_mark_eV": -4.7, "upper_mark_eV": -1.9}}, "states_at_the_fermi_level_per_eV_per_atom": 0.6, "mean_states_per_eV_per_atom_in_ranges_from_the_fermi_level": {"−1.5 to 0 eV": 0.76, "−0.3 to 0 eV": 0.57, "0 to 0.3 eV": 0.69, "0 to 1.5 eV": 0.47}, "shares_at_the_fermi_level_percent": {"Zr 4d": 42, "Hf 5d": 39, "C 2p": 7, "the rest": 12}, "states_at_the_fermi_level_per_eV_per_atom_of_its_element": {"Hf 5d": 0.7, "Zr 4d": 0.75, "C 2p": 0.13}}, "structure": {"cell": {"a": 12.069, "b": 3.295, "c": 5.744, "beta": 116.97}, "sites": [["Hf", "4i", 0.1339, 0, 0.473], ["Zr", "4i", 0.3686, 0, 0.0307], ["C", "4i", 0.2508, 0, 0.2547]], "relaxed_in": "r²SCAN", "starting_structure": "a calculated one from the Alexandria database"}, "ground_state": {"method": "r²SCAN", "program": "our DFT code", "energy_above_hull_meV_per_atom": 58, "magnetic_order": "none"}, "notes_on_the_results": {"notes": ["Part of Hf 5d lies far down, among the s bands, which pull its lower mark down to −7.2 eV, so that isn't given as a value.", "Part of Zr 4d lies far down, among the s bands, which pull its lower mark down to −6.4 eV, so that isn't given as a value.", "Within 1.5 eV of the Fermi level the density of states, per eV and atom and averaged over about 0.1 eV, is highest (1.17) at −0.75 eV. It stays above half of that from −0.97 to −0.28 eV. Within 1.5 eV of the Fermi level it is lowest (0.20) at +1.10 eV."]}, "run_times": {"this_property": ["Our DFT code, r²SCAN single point with density of states (6 atoms, 847 k-points, 5,733-point k-mesh for the density of states): 52 s on 16 vCPUs (AMD EPYC)."]}}